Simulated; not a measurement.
{"formula": "W3Se4S2", "space_group": "P-6m2", "property": "point defect", "of": {"defect": "S vacancy"}, "method": {"name": "HSE06 supercell at one k-point, with the atoms held where r²SCAN+rVV10 left them after a search in PBEsol, and corrected for its size", "program": "VASP 6.6.1, with our DFT code for the band gap and the permittivities, and pydefect 0.10.1 for the correction", "known_error": "Seven anion vacancies' levels were 0.5 eV from measured ones on average."}, "notes": ["Charges from +2 to −2 were calculated, in a supercell of 81 atoms whose images lie 9.8 Å apart. There, at one mean-value k-point, away from Γ, VASP relaxed nine defect structures with PBEsol, and then, with r²SCAN+rVV10, the best at each charge that the defect held. A relaxation stops, often at its first step in the second functional, once it is predicted to gain under 4 meV more in the first or 8 meV in the second, and that gain is counted. One that runs out of steps may have up to 50 meV left. The size correction (after Kumagai and Oba) uses a static permittivity of 5.3 to 13.9 by axis.", "The remaining notes are on the crystal's structure and ground state.", "With spin–orbit coupling a gap in r²SCAN+rVV10 is usually too narrow, so it needn't be nearer the real one than the gap without."], "caution": "Some of these results are doubtful; see the notes after them.", "values": {"host_band_gap_eV": 1.07, "stable_charges": [0, -1], "further_charges_may_be_stable": true, "transition_levels": [{"charges": "0/-1", "above_valence_band_eV": 0.94, "below_conduction_band_eV": 0.13}]}, "structure": {"cell": {"a": 3.253, "c": 20.001}, "sites": [["W", "1a", 0, 0, 0], ["W", "2h", "1/3", "2/3", 0.3197], ["Se", "2g", 0, 0, 0.2356], ["Se", "2g", 0, 0, 0.4038], ["S", "2h", "1/3", "2/3", 0.0768]], "relaxed_in": "r²SCAN+rVV10", "starting_structure": "a calculated one from the Alexandria database"}, "ground_state": {"method": "r²SCAN+rVV10", "program": "our DFT code", "energy_above_hull_meV_per_atom": 21, "magnetic_order": "none"}, "notes_on_the_results": {"notes": ["The perfect crystal gains by a distortion that a defect or a carrier set off in another calculation, so it is probably unstable at 0 K, and these numbers are for the undistorted form.", "VASP then ran HSE06 on three of the defect's structures and on the perfect cell, with the atoms held. Those are the states that were stable in r²SCAN or might become so, and the hybrid hasn't tested any other charge. The valence-band top is the perfect cell's highest level, moved by r²SCAN's step from its k-point to the true top, and the gap of 1.1 eV is HSE06's by our DFT code. These values leave out spin–orbit coupling, which narrows the ground state's gap by 0.14 eV.", "As the Fermi level rises through the gap, the defect's charge goes from 0 to −1. (0/−1) lies 0.94 eV above the valence-band top and 0.13 eV below the conduction-band bottom. No positive state was found to be stable in the gap.", "Counting from the valence-band top, the study from r²SCAN+rVV10's energies, in the same gap, has (0/−1) at 0.90 eV.", "At a charge of 0, its 3 nearest W (at first 2.43 Å away) move about 0.05 Å inwards. At a charge of −1, with one unpaired electron and 56% of the atoms' spin on one W, its 3 nearest W (at first 2.43 Å away) move by under 0.05 Å on average.", "The study in r²SCAN has these doubts, which the hybrid hasn't tested. With the Fermi level at the valence-band top, Se on S's site and a distant vacancy of Se together cost 0.5 eV less, so there this vacancy may turn into such a pair.", "The remaining notes are on the crystal's structure and ground state.", "At its size, the gap in r²SCAN+rVV10 is typically 20 to 40% too narrow, by our tests, and can be under half the real one."]}, "run_times": {"this_property": ["Our DFT code, r²SCAN single point, 2 runs (9 atoms): 12 s (98 k-points) and 19 s (288 k-points) on 4 vCPUs (AMD EPYC).", "Our DFT code, r²SCAN single point with band energies, 3 runs (9 atoms, 200 k-points): from 18 s (bands at 6 k-points) to 24 s (bands at 79 k-points) on 4 vCPUs (AMD EPYC), summing to 65 s.", "Our DFT code, HSE06 single point with band energies (9 atoms, 128 k-points, bands at 3 k-points): 1.8 min on 16 vCPUs (Intel Xeon).", "Our DFT code, HSE06 single point (9 atoms, 128 k-points): 55 s on 16 vCPUs (Intel Xeon).", "Our DFT code, r²SCAN single point with band energies (9 atoms, 162 k-points, bands at 4 k-points): 13 s on 4 vCPUs (Intel Xeon).", "Our DFT code, r²SCAN DFPT Γ-point phonons, permittivity and Born charges with their ground state (9 atoms, 200 k-points, further k-points of its own for the field's response): 65 s on 16 vCPUs (Intel Xeon).", "pydefect, finite-size charge corrections, 11 runs: 2 to 4 s each on 4 vCPUs, summing to 28 s.", "Its runs, timed or not, include those on the perfect crystal, and the semilocal search for the defect's structures."]}}